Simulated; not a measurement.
{"formula": "Mg3(BO3)2", "space_group": "Pnnm", "property": "relaxed structure and ground state", "method": {"name": "r²SCAN+D3", "program": "dft", "in_general": "The crystal is relaxed with density functional theory in a plane-wave PAW code, using r²SCAN+D3, with spin. That is r²SCAN, a meta-GGA functional, with the D3(BJ) correction for dispersion forces. DFT starts from a learned potential's guess (PET-MAD or PET-OMat) where that lies near the starting structure, and from the starting structure too where the guess goes far. A few collinear magnetic orders are tried wherever a moment survives, and the relaxation keeps the starting symmetry unless such an order lowers it. All this is at 0 K, for perfectly ordered crystals, without zero-point energy, spin–orbit coupling or a Hubbard U. D3 adds an attraction between pairs of atoms, whose strength goes by their elements and their numbers of neighbours. It is used with Becke–Johnson damping and without its three-body term. D4 has one, but its pair terms differ too, since they depend on charges and have other fitted numbers. In the binding between layers, chains or molecules, that difference outweighed the triples in about half of 38 crystals that we compared. For some elements the pairs' strength can change abruptly with the number of neighbours, which put steps of up to 75 meV per atom in the energies of their measured crystals as we scaled the cells. Such steps turned up with Cr, Mn, Fe, Co, Ni, Ge, Mo, Tc, Ru, Pd, In, Sn, W, Re, Tl and Pb, though seldom with some of them."}, "values": {"volume_Å3_per_atom": 9.16, "density_g_per_cm3": 3.14, "formation_energy_eV_per_atom": -2.919, "band_gap_eV": 6.3, "least_direct_gap_eV": 6.63, "magnetic_order": "none"}, "structure": {"cell": {"a": 4.486, "b": 5.364, "c": 8.375}, "sites": [["Mg", "2a", 0, 0, 0], ["Mg", "4f", 0, 0.5, 0.1866], ["B", "4g", 0.4534, 0.2559, 0], ["O", "4g", 0.2507, 0.6786, 0], ["O", "8h", 0.2024, 0.7044, 0.3604]], "relaxed_in": "r²SCAN+D3", "starting_structure": "a measured one from the Crystallography Open Database", "before_relaxation": {"space_group": "Pnnm", "cell": {"a": 4.497, "b": 5.398, "c": 8.416}, "sites": [["Mg", "2a", 0, 0, 0], ["Mg", "4f", 0, 0.5, 0.1872], ["B", "4g", 0.4547, 0.2546, 0], ["O", "4g", 0.2502, 0.6778, 0], ["O", "8h", 0.2029, 0.7045, 0.3613]]}}, "measured": ["Measured at an unlisted temperature: a = 4.497 Å, b = 5.398 Å and c = 8.416 Å (Zeitschrift für Kristallographie 166, 129, 1984; COD 9011448). The relaxed volume is 1.4% smaller. In the measured cell, the relaxed fractional coordinates put every atom within 0.01 Å of its measured place."], "notes_on_the_results": {"notes": ["Relaxed Mg₃(BO₃)₂: space group Pnnm, 22 atoms in the primitive cell, 9.16 Å³ per atom, 3.14 g/cm³", "Neighbours: Mg1 has 6 O (2 at 2.06 and 4 at 2.09 Å) [MgO₆ octahedron, angles 68 to 112°]. Mg2 has 6 O (2 at 2.04, 2 at 2.11 and 2 at 2.15 Å) [MgO₆ octahedron, angles 82 to 105°]. B has 3 O (1 at 1.37 and 2 at 1.39 Å). O1 has 1 B at 1.37 Å and 3 Mg (1 at 2.06 and 2 at 2.15 Å). O2 has 1 B at 1.39 Å and 3 Mg (1 at 2.04, 1 at 2.09 and 1 at 2.11 Å). The shortest Mg–Mg distance is 3.10 Å.", "Formation energy: −2.919 eV per atom, from hcp Mg (space group P6_3/mmc), α-rhombohedral B (space group R-3m) and O₂ molecules.", "Magnetism: no moments survive from a start with parallel spins.", "Band gap (r²SCAN+D3): 6.30 eV, indirect, from a point near k = (0.43, 0, 0) to Γ. The least direct gap is 6.63 eV, at Γ. Here k is in the reciprocal axes of the conventional cell."]}, "run_times": {"this_calculation": ["The learned potential PET-MAD, first guess at the structure, which DFT may not use (22 atoms): 10 s on 4 vCPUs (Intel Xeon).", "r²SCAN+D3 single point, 2 runs (22 atoms): 17 s (48 k-points, spin-polarised) and 22 s (180 k-points) on 4 vCPUs.", "r²SCAN+D3 relaxation (22 atoms, 48 k-points, 6 steps): 6 s on 16 vCPUs (Intel Xeon).", "r²SCAN+D3 single point with band energies (22 atoms, 48 k-points, bands at 86 k-points): 9 s on 16 vCPUs (Intel Xeon).", "r²SCAN+D3 single point with band energies (22 atoms, 48 k-points, bands at 16 k-points): 7 s on 4 vCPUs (AMD EPYC).", "s-dftd3, D3 dispersion energies at several volumes (22 atoms): 1 s on 4 vCPUs (AMD EPYC).", "Together these used 7.8 vCPU-minutes."]}}